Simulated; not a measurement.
{"material": "amorphous Ge₇₄Bi₂₀Al₆ oxide", "family": "optical oxide films and glasses", "design": {"base": "Ge", "second": "Al", "second_percent": 6, "third": "Bi", "third_percent": 20, "fourth": null, "fourth_percent": 0}, "nominal_atomic_percent": {"Al": 2.09, "Bi": 6.97, "Ge": 25.78, "O": 65.16}, "method": "One cell of this glass, which learned potentials quenched from the melt and DFT then relaxed. One cell's values scatter about the glass's. Springs kept the hot anions from pairing. So fast a quench leaves more disorder than a real glass has, and the composition may really crystallise or unmix. VASP then calculated the cells in r²SCAN+rVV10 at one k-point, without spin. A cell counts as relaxed if no force is over 0.15 eV/Å. A learned potential proposes how the ions follow a strain or a field, and directions in which it slides are pinned. That can leave one cell's modulus a fifth too high. The moduli are Voigt's averages, an upper bound. Neighbours are counted within 1.32 times the cation's usual distance to its three nearest anions, and their means are over the cations. The mean bond length averages each kind of bond's median. The formation energy is from the elements' crystals and molecules, whose runs had their own cutoff and k-meshes, with no correction. The electrons' responses are plain r²SCAN's. ε∞ and the Born charges are from our DFT code, by perturbation theory on a 3×3×3 mesh, and the ions' part of κ from its r²SCAN+rVV10 forces at one k-point. For the charges and the ions' part, our DFT code first relaxed each cell's atoms and volume again, in r²SCAN+rVV10. ε∞, the other values and any relaxed structure shown are of the cells as VASP had relaxed them. The spectrum is VASP's, of independent electrons on a 2×2×2 mesh, with the empty bands raised by HSE06's shift. Tauc's line is fitted where α is 30,000 to 200,000 per cm, and no gap is given where it ends well below the cells' lowest transitions. The index is at 633 nm, from our DFT code's ε∞, with that spectrum's dispersion.", "check_against_measurements": {"summary": "Against measurements on dense films and bulk glasses of oxides and oxynitrides, this method's mean error, and its root-mean-square error in a change, were: density 1% low and 5% (45 cases); Young's modulus 18% low and 21% (29 cases); index 1% high and 3% (34 cases); dielectric constant κ 3% low and 37% (76 cases); Tauc gap 13% low and 23% (31 cases, and 1 with no value). Over amorphous materials of all sorts, they were 1% high and 2% for 50 bond lengths, and 1% high and 13% for 53 coordination numbers. No formation energy or thermal conductivity was compared. Those cases had ε∞, the Born charges and the forces from VASP, so the index and κ with our DFT code's haven't been compared with measurements.", "properties": {"density": {"bar": "met", "least_change_taken_as_resolved": "12%"}, "Young's modulus": {"bar": "missed, with an error in a change of 21% (23% among films), against a bar of 11% and 64% for predicting no change", "least_change_taken_as_resolved": "26%"}, "refractive index": {"bar": "missed, with an error in a change of 4.1% among films, against a bar of 3.5% and 19% for predicting no change", "least_change_taken_as_resolved": "7%"}, "dielectric constant κ": {"bar": "missed, with an error in a change of 37% (45% among films), against a bar of 15% and 90% for predicting no change", "least_change_taken_as_resolved": "57%"}, "Tauc gap": {"bar": "missed, with an error in a change of 23%, against a bar of 9% and 39% for predicting no change", "least_change_taken_as_resolved": "26%"}, "mean bond length": {"bar": "missed, with an error in a change of 2.7% among films, against a bar of 2% and 22% for predicting no change", "least_change_taken_as_resolved": "4%"}, "mean coordination number": {"bar": "missed, with an error in a change of 13% (15% among films), against a bar of 10% and 69% for predicting no change", "least_change_taken_as_resolved": "17%"}}}, "atoms_in_the_cell": {"Al": 1, "Bi": 7, "Ge": 26, "O": 64}, "density_g_per_cm3": 4.633, "youngs_modulus_gpa": null, "mean_coordination": 4.235, "mean_bond_length_angstrom": 1.865, "formation_energy_ev_per_atom": -1.694, "static_dielectric_constant": 7.815, "refractive_index": 1.773, "tauc_gap_ev": 4.55, "bulk_modulus_gpa": null, "shear_modulus_gpa": null, "electronic_dielectric_constant": 3.049, "hse06_gap_between_levels_at_gamma_ev": 4.342, "failures": [], "structure_from_the_learned_potential": {"cubic_cell_side_angstrom": 11.782, "positions_angstrom": {"Al": [[2.196, 4.509, 5.373]], "Bi": [[9.835, 1.04, 2.693], [5.451, 1.501, 8.261], [10.311, 9.422, 3.676], [11.13, 6.314, 8.457], [7.024, 11.602, 5.416], [4.79, 4.026, 1.847], [8.698, 5.371, 2.717]], "Ge": [[5.7, 7.8, 9.344], [9.57, 1.838, 6.702], [7.709, 10.393, 8.731], [4.707, 0.827, 0.437], [11.593, 11.303, 6.399], [9.911, 8.836, 6.956], [5.422, 3.43, 5.202], [2.251, 11.641, 10.476], [1.783, 6.796, 0.701], [6.663, 7.325, 0.548], [0.587, 1.243, 0.778], [10.424, 7.484, 0.668], [2.774, 4.082, 8.142], [3.984, 11.579, 3.133], [4.069, 8.753, 1.637], [2.474, 0.762, 7.685], [2.118, 2.071, 3.433], [8.494, 3.958, 8.787], [1.382, 3.96, 11.161], [5.886, 5.255, 7.62], [2.998, 8.717, 10.381], [11.125, 3.657, 4.621], [10.006, 4.635, 11.391], [0.269, 6.738, 4.898], [7.158, 11.644, 2.157], [8.818, 9.825, 11.626]], "O": [[1.196, 11.533, 0.076], [11.425, 9.747, 7.16], [3.763, 9.417, 0.037], [5.958, 11.434, 0.823], [10.434, 9.142, 0.114], [11.452, 7.041, 6.512], [6.456, 9.349, 9.358], [1.83, 6.026, 4.67], [6.26, 4.806, 5.977], [9.758, 7.874, 8.392], [11.095, 11.156, 4.742], [5.218, 2.478, 0.486], [1.889, 7.45, 10.855], [10.96, 5.383, 4.315], [10.599, 0.605, 7.358], [0.208, 8.199, 4.002], [5.815, 1.956, 6.119], [7.929, 8.305, 11.653], [2.182, 10.074, 9.701], [3.08, 7.304, 1.758], [7.94, 10.876, 3.622], [9.448, 7.275, 2.114], [0.231, 7.173, 1.334], [1.936, 5.059, 0.621], [8.601, 1.228, 5.386], [4.046, 0.012, 7.685], [10.074, 3.022, 3.438], [8.754, 10.675, 10.106], [1.58, 4.617, 7.031], [10.675, 1.458, 0.697], [3.17, 2.427, 7.694], [9.414, 8.5, 5.306], [9.894, 4.457, 1.299], [3.452, 0.536, 1.635], [8.517, 9.982, 7.238], [3.989, 8.075, 9.115], [6.937, 0.035, 8.097], [3.716, 9.843, 2.967], [6.31, 6.908, 7.973], [5.741, 8.26, 1.741], [3.931, 0.445, 10.683], [4.212, 5.054, 8.019], [5.941, 3.443, 3.539], [2.409, 4.274, 9.817], [5.666, 0.12, 3.475], [3.018, 0.778, 4.249], [1.682, 2.37, 11.768], [11.512, 4.12, 10.636], [7.092, 5.817, 1.294], [1.137, 3.19, 4.569], [8.532, 10.83, 1.208], [8.738, 3.856, 10.518], [10.639, 3.158, 6.21], [1.574, 0.83, 9.195], [0.825, 1.313, 2.542], [10.097, 6.395, 11.089], [5.706, 6.948, 10.893], [6.749, 4.2, 8.714], [8.604, 2.38, 8.049], [1.429, 0.225, 6.42], [3.733, 3.783, 5.279], [9.461, 5.13, 8.0], [2.997, 3.259, 2.578], [7.848, 1.478, 2.17]]}}, "structure_relaxed_by_dft": {"cubic_cell_side_angstrom": 11.642, "positions_angstrom": {"Al": [[2.191, 4.529, 5.299]], "Bi": [[9.689, 1.083, 2.662], [5.369, 1.459, 8.182], [10.072, 9.338, 3.519], [10.968, 6.28, 8.504], [6.949, 11.371, 5.405], [4.819, 4.015, 1.74], [8.624, 5.306, 2.83]], "Ge": [[5.662, 7.723, 9.228], [9.395, 1.813, 6.683], [7.701, 10.234, 8.551], [4.638, 0.794, 0.379], [11.371, 11.176, 6.273], [9.832, 8.58, 6.758], [5.407, 3.379, 5.118], [2.15, 11.479, 10.311], [1.786, 6.676, 0.742], [6.647, 7.216, 0.545], [0.562, 1.242, 0.76], [10.327, 7.375, 0.69], [2.759, 4.078, 8.025], [3.923, 11.439, 3.101], [4.07, 8.65, 1.609], [2.407, 0.762, 7.529], [2.115, 2.092, 3.391], [8.331, 3.882, 8.832], [1.413, 3.879, 11.012], [5.86, 5.207, 7.53], [2.932, 8.578, 10.231], [10.975, 3.642, 4.65], [9.93, 4.494, 11.351], [0.231, 6.762, 4.848], [7.063, 11.462, 2.106], [8.788, 9.691, 11.422]], "O": [[1.107, 11.358, 0.074], [11.298, 9.586, 6.96], [3.702, 9.303, 0.015], [5.857, 11.222, 0.775], [10.406, 9.019, 0.084], [11.165, 6.998, 6.466], [6.417, 9.276, 9.274], [1.796, 6.053, 4.638], [6.325, 4.696, 5.926], [9.585, 7.838, 8.345], [10.802, 11.116, 4.631], [5.189, 2.437, 0.369], [1.833, 7.3, 10.732], [10.794, 5.367, 4.298], [10.386, 0.544, 7.333], [0.205, 8.246, 4.001], [5.725, 1.89, 6.042], [7.939, 8.136, 11.458], [2.062, 9.905, 9.544], [3.15, 7.147, 1.734], [7.894, 10.691, 3.559], [9.317, 7.239, 2.133], [0.254, 7.066, 1.42], [1.913, 4.937, 0.666], [8.444, 1.24, 5.331], [3.963, 11.613, 7.541], [9.826, 3.041, 3.525], [8.761, 10.554, 9.908], [1.526, 4.603, 6.945], [10.528, 1.605, 0.657], [3.151, 2.415, 7.593], [9.216, 8.281, 5.12], [9.928, 4.462, 1.415], [3.389, 0.551, 1.605], [8.424, 9.809, 7.013], [3.949, 7.977, 8.96], [6.889, 0.007, 7.915], [3.633, 9.705, 2.944], [6.321, 6.858, 7.858], [5.763, 8.215, 1.721], [3.848, 0.4, 10.489], [4.155, 5.098, 7.825], [5.958, 3.445, 3.46], [2.474, 4.279, 9.718], [5.618, 0.085, 3.421], [3.004, 0.802, 4.23], [1.738, 2.282, 11.591], [11.393, 4.005, 10.477], [7.035, 5.695, 1.308], [1.124, 3.211, 4.521], [8.462, 10.69, 1.143], [8.588, 3.736, 10.564], [10.523, 3.118, 6.245], [1.482, 0.83, 9.034], [0.792, 1.335, 2.528], [10.038, 6.26, 10.97], [5.633, 6.861, 10.777], [6.587, 4.162, 8.741], [8.41, 2.333, 8.031], [1.331, 0.296, 6.256], [3.734, 3.816, 5.211], [9.313, 5.061, 8.06], [3.016, 3.273, 2.555], [7.693, 1.466, 2.101]]}}, "notes_on_the_results": {"why_null": "Values of youngs_modulus_gpa, bulk_modulus_gpa and shear_modulus_gpa that aren't known to be sound are left out."}, "run_times": ["r²SCAN response to a field in our DFT code, 8 runs (98 to 103 atoms): 31 to 40 s each on one H100.", "r²SCAN+rVV10 relaxation in our DFT code, 4 runs (98 to 103 atoms): 56 to 110 s each on 8 vCPUs (AMD EPYC, Intel Xeon).", "r²SCAN+rVV10 force constants in our DFT code, along moves proposed by the learned potential PET-MAD-S 1.6, 4 runs (98 to 103 atoms): 142 to 314 s each on 8 vCPUs (AMD EPYC, Intel Xeon)."]}